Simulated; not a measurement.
{"formula": "Zr2CoRu", "space_group": "Fm-3m", "property": "relaxed structure and formation energy", "method": {"name": "r²SCAN", "program": "dft", "known_error": "On magnetic metals in our tests, it missed measured formation enthalpies by 0.08 eV per atom and volumes by 2% on average. Its competing phases and elements may have used any of our builds. Put on one zero, their energies agreed within 0.13 meV per atom in nine of ten, but about one magnetic run in fifty ended in another state."}, "notes": ["A learned potential took the relaxation's first steps, and DFT finished it. No distortion of lower symmetry was looked for, except any that an order of spins or orbitals brings, so the crystal may be unstable against one.", "The hull is built from a list of measured and predicted phases of these elements, in the same method. Most of those were relaxed by a learned potential and then loosely by DFT, which in a few left the potential's cell as it was.", "In our tests the cohesive energies of 22 transition metals missed by 0.4 eV per atom on average, and a compound carries its elements' errors in proportion.", "The states at the Fermi level are averaged over about 0.1 eV.", "The formation energy is relative to ω-Zr (lower in r²SCAN than its usual form), ferromagnetic fcc Co (lower in r²SCAN than its usual form) and hcp Ru.", "Our list of phases has no other structure of this formula, so none was compared.", "r²SCAN puts the magnetic metals Cr, Fe and Co too low in energy beside many of their compounds, so one that has been made can seem unstable, most of all where that element is among its competing phases. In our tests, the formation energies of CoSb, Co₂P, Zr₂Co, HfCo₂, FeGe, FeSi and Cr₃Si lay about 0.1 to 0.2 eV per atom above measured ones, but those of Pt's alloys with Cr or Fe (CrPt₃, FePt, FePt₃ and Fe₃Pt) lay about as far below.", "r²SCAN can give a metal moments that are too large, or that the real one lacks, and can choose the wrong order."], "structure": {"cell": {"a": 6.481}, "sites": [["Zr", "8c", 0.25, 0.25, 0.25], ["Co", "4a", 0, 0, 0], ["Ru", "4b", 0.5, 0.5, 0.5]], "relaxed_in": "r²SCAN", "before_relaxation": {"source": "a calculated one from the Alexandria database", "space_group": "Fm-3m", "cell": {"a": 6.492}, "sites": [["Zr", "8c", 0.25, 0.25, 0.25], ["Co", "4a", 0, 0, 0], ["Ru", "4b", 0.5, 0.5, 0.5]]}}, "values": {"formation_energy_eV_per_atom": -0.494, "energy_above_hull_meV_per_atom": 25, "cohesive_energy_eV_per_atom": 6.09, "band_gap_eV": 0.0, "states_at_fermi_level_per_eV_per_atom": 0.41, "unenhanced_sommerfeld_coefficient_mJ_per_K2_per_mol_of_atoms": 0.97, "density_g_per_cm3": 8.35, "volume_Å3_per_atom": 17.02, "magnetic_order": "ferromagnetic", "kind_of_order_is_decided_in_this_method": true, "net_moment_μB_per_formula_unit": 1.09, "dimensions_of_bonding": 3, "is_polar": false, "nearest_neighbours_Å": {"Zr–Co": 2.81, "Zr–Ru": 2.81}, "neighbours": {"Zr": "4 Co at 2.81 Å, 4 Ru at 2.81 Å and 6 Zr at 3.24 Å", "Co": "8 Zr at 2.81 Å and 6 Ru at 3.24 Å", "Ru": "8 Zr at 2.81 Å and 6 Co at 3.24 Å"}, "lowest_mixture_of_other_formulas": [{"formula": "ZrCo", "space_group": "Pm-3m", "share_of_atoms": 0.5, "formation_energy_eV_per_atom": -0.318, "structure_is_from": "the Materials Project"}, {"formula": "ZrRu", "space_group": "Pm-3m", "share_of_atoms": 0.5, "formation_energy_eV_per_atom": -0.72, "structure_is_from": "the Materials Project"}], "energy_above_that_mixture_meV_per_atom": 25}, "notes_on_the_results": {"notes": ["The relaxed crystal is itself among the listed phases, one built by analogy with a form of Zr₂CoOs."]}, "run_times": {"relaxation_and_ground_state": ["The learned potential PET-OMat, first guess at the structure, which DFT may not use (4 atoms): 9 s on 4 vCPUs (Intel Xeon).", "r²SCAN single point, 7 runs: from 5 s (4 atoms, 5×5×5 k-mesh, spin-polarised) to 46 s (8 atoms, 640 k-points, spin-polarised) on 4 vCPUs (Intel Xeon), summing to 2.2 min.", "r²SCAN single point, 2 runs (16 atoms, 216 k-points, spin-polarised, light settings): 16 to 17 s each on 16 vCPUs (Intel Xeon).", "r²SCAN relaxation (4 atoms, 8×8×8 k-mesh, spin-polarised, 5 steps): 15 s on 4 vCPUs (Intel Xeon).", "r²SCAN relaxation, 2 runs (spin-polarised, 4 steps): 10 s (4 atoms, 15×15×15 k-mesh) and 13 s (8 atoms, 640 k-points) on 16 vCPUs (Intel Xeon).", "r²SCAN single point with band energies (4 atoms, 15×15×15 k-mesh, bands at 108 k-points, spin-polarised): 26 s on 4 vCPUs (Intel Xeon).", "Together these used 27 vCPU-minutes."]}}